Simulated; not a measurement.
{"formula": "Sc3Fe8Zn", "space_group": "R3m", "property": "magnetic ground state among collinear orders", "method": {"name": "r²SCAN", "program": "dft", "known_error": "On metals of V to Ni other than oxides and halides in our tests, it told rightly whether a magnet has a net moment or is an antiferromagnet in 82 of 96, made strong magnets' net moments 14% too large on average, and gave moments to 13 of 22 that have no magnetic order. Its competing phases and elements may have used any of our builds. Put on one zero, their energies agreed within 0.13 meV per atom in nine of ten, but about one magnetic run in fifty ended in another state."}, "notes": ["The moments are spins alone, and a site's is that within a sphere whose radius is about 0.4 of its atom's shortest bond.", "A label such as Sc1 counts that element's sites, in the structure's order.", "Moments that are too large can reverse the polarisation's sign, as they do in iron.", "r²SCAN puts the magnetic metals Cr, Fe and Co too low in energy beside many of their compounds, so one that has been made can seem unstable, most of all where that element is among its competing phases.", "In our tests r²SCAN made most magnetic metals' net moments too large, a few by over half. A weak moment can be several times too large, and even a large one may not be real."], "caution": "Some of these results are doubtful; see the notes after them.", "structure": {"cell": {"a": 4.944, "c": 24.176}, "sites": [["Sc", "3a", 0, 0, 0], ["Sc", "3a", 0, 0, 0.1268], ["Sc", "3a", 0, 0, 0.505], ["Fe", "3a", 0, 0, 0.3152], ["Fe", "3a", 0, 0, 0.8144], ["Fe", "9b", 0.166, 0.834, 0.3973], ["Fe", "9b", 0.1663, 0.8337, 0.8987], ["Zn", "3a", 0, 0, 0.628]], "relaxed_in": "r²SCAN", "starting_structure": "a calculated one from the Alexandria database"}, "values": {"magnetic_order": "ferrimagnetic", "kind_of_order_is_decided_in_this_method": true, "net_moment_μB_per_formula_unit": 16.09, "magnetisation_T": 1.1, "site_moments_μB": {"Sc1": -0.54, "Sc2": -0.68, "Sc3": -0.59, "Fe1": 2.52, "Fe2": 2.53, "Fe3": 2.52, "Fe4": 2.57, "Zn": -0.14}, "spin_polarisation_at_fermi_level_percent": -44, "list_of_orders": [{"order": "parallel spins on Fe1, Fe2, Fe3 and Fe4 with Sc1, Sc2 and Sc3 opposed", "energy_meV_per_magnetic_atom": 0}, {"order": "spins opposed in none of the Fe1–Fe3 pairs at 2.44 Å, all of the Fe1–Fe4 pairs at 2.47 Å, none of the Fe2–Fe3 pairs at 2.48 Å and none of the Fe2–Fe4 pairs at 2.49 Å", "energy_meV_per_magnetic_atom": 24}, {"order": "spins opposed in all of the Fe1–Fe3 pairs at 2.44 Å, none of the Fe1–Fe4 pairs at 2.47 Å, none of the Fe2–Fe3 pairs at 2.48 Å and none of the Fe2–Fe4 pairs at 2.49 Å", "energy_meV_per_magnetic_atom": 57}]}, "ground_state": {"method": "r²SCAN", "program": "dft", "energy_above_hull_meV_per_atom": 58}, "notes_on_the_results": {"notes": ["By their coarse meshes of k-points, the list's energies can be several meV off.", "The polarisation is averaged over about 0.1 eV, and is negative since it favours the minority spin.", "This is the lowest state found from 20 collinear starts. The list's distances and energies, per Fe, are from rougher runs with fewer k-points, on the structure relaxed from parallel spins. With the two compared states relaxed and with the full k-points, the best other state whose large spins aren't parallel lies 20 meV per Fe higher. The best other state turns over less often than the simplest orders do, as with two layers up and two down, or unevenly, as with one spin in four. Against parallel spins, the lowest of the simplest lies at +94 meV per Fe with the full k-points. The list leaves out further states, from +83 up."]}}